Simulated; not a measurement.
{"formula": "Ca2BiMnO6", "space_group": "Cmc2_1", "property": "lattice thermal conductivity", "of": {"temperature_K": 300}, "method": {"name": "the phonons' Boltzmann equation with three-phonon, four-phonon and isotope scattering but none by spins, and wave-like tunnelling between branches, on forces from r²SCAN+U", "program": "The DFT code, phono3py 4.13 and FourPhonon 1.3, with our own scripts for the force constants", "known_error": "In our test of r²SCAN near 300 K on 44 crystals that are bonded in three dimensions, it lay typically 13% above single crystals' measured values and 50% above polycrystals', and one in ten was off by a factor of 2. None of those was a metal or a magnet, or held hydrogen."}, "notes": ["The crystal is taken as perfectly ordered, and any mixing of its elements on one kind of site, as in a solid solution, would usually lower the conductivity, and greatly if their masses differ widely.", "The conductivity is a mean over directions, for the perfect lattice as it is at 0 K, whether or not that survives to this temperature.", "The force constants were fitted to the forces in 70 randomly displaced supercells, with Born charges found by perturbation theory with PBEsol+U, on the crystal as relaxed in that, with a U of 3.9 eV on Mn.", "The forces are those of the ferromagnetic state that was calculated, at 0 K. Heat that the spins carry is left out, and so is their scattering of phonons. That scattering would lower the lattice's part, above all where the spins are disordered. In our test at 300 K, MnF₂, MnO and MnTe, and NiO and Fe₂O₃ with a U, came out at 0.7 to 1.4 times their measured conductivities, but Cr₂O₃ at 3.4 times.", "The strongest bonds set the cubic forces' share, which says little of a loosely held atom.", "The carriers' medians are weighted by the heat that each mode carries, and that of the free path needn't be the product of the other two. These medians follow whichever modes still carry the heat, so more scattering can raise them.", "The carriers' speed along a direction is only its part that way, and the figures that name no direction are of the mean.", "Branches are counted from the lowest at each wavevector.", "The phonons' mesh has 270 wavevectors, and a listed mode's share of the heat is that of all its equivalent wavevectors together. The modes nearest Γ also stand for the longer waves that the mesh misses, so their shares, and those of the lowest frequencies, depend on the mesh.", "Tunnelling between branches is in the conductivity, and is left out of the shares of the heat and of the medians.", "The heat capacity and the diffusivity too are the vibrations' alone.", "Wavevectors q are in the reciprocal axes of the conventional cell. After ≡ comes the shortest equivalent one.", "The vibrations are calculated without spin–orbit coupling, which can shift them with such heavy atoms.", "The remaining notes are on the crystal's structure and ground state.", "In our tests on oxides, the gap in r²SCAN with a U missed measured ones by 0.5 eV on average, and was about as often too wide as too narrow.", "r²SCAN+U can choose the wrong magnetic order, or give one to a crystal that really has none."], "structure": {"cell": {"a": 8.851, "b": 11.848, "c": 5.533}, "sites": [["Ca", "8b", 0.196, 0.1057, 0], ["Bi", "4a", 0, 0.4088, 0.0123], ["Mn", "4a", 0, 0.1835, 0.4508], ["O", "4a", 0, 0.0531, 0.319], ["O", "4a", 0, 0.183, 0.7558], ["O", "8b", 0.1523, 0.4967, 0.7515], ["O", "8b", 0.1551, 0.2453, 0.3307]], "relaxed_in": "r²SCAN+U (U = 1.7 eV on Mn)", "starting_structure": "a calculated one from the Open Quantum Materials Database"}, "values": {"conductivity_W_per_m_K": 2.0, "conductivity_by_axis_W_per_m_K": {"a": 1.9, "b": 1.0, "c": 2.9}, "isotopically_pure_conductivity_W_per_m_K": 2.0, "conductivity_in_100_nm_grains_W_per_m_K": 1.5, "conductivity_by_axis_within_one_100_nm_grain_W_per_m_K": {"a": 1.4, "b": 0.88, "c": 2.2}, "frequency_below_which_heat_is_carried_in_100_nm_grains_cm-1": {"50%": 49, "90%": 373}, "percent_of_heat_by_the_lowest_three_branches_in_100_nm_grains": 63, "lattice_thermal_diffusivity_mm2_per_s": 0.86, "isochoric_heat_capacity_MJ_per_m3_K": 2.27, "heat_carriers": {"median_free_path_nm": 22, "median_speed_km_per_s": 2.5, "median_lifetime_ps": 8.2, "percent_of_heat_capacity_that_carries_half_the_heat": 0.51}, "heat_carriers_along_the_best_direction": {"median_speed_km_per_s": 2.1, "median_lifetime_ps": 6.9, "percent_of_heat_capacity_that_carries_half_the_heat": 0.42}, "heat_carriers_along_the_worst_direction": {"median_speed_km_per_s": 1.7, "median_lifetime_ps": 5.5, "percent_of_heat_capacity_that_carries_half_the_heat": 0.28}, "frequency_below_which_heat_is_carried_cm-1": {"50%": 43, "90%": 325}, "percent_of_heat_by_frequency_cm-1": {"0 to 50": 64, "50 to 100": 14, "100 to 150": 6, "150 to 200": 2, "200 to 250": 2, "250 to 300": 1, "300 to 350": 3, "350 to 400": 2, "400 to 450": 2, "450 to 500": 2, "over 500": 3}, "percent_of_heat_by_branch": {"1": 15, "2": 33, "3": 24, "4": 1, "5": 2, "6": 2, "7 to 60": 23}, "modes_that_carry_the_most_heat": [{"branch": 3, "at": "q = (0, 0, 1/9)", "equivalent_wavevectors": 2, "frequency_cm-1": 39, "speed_km_per_s": 5.3, "lifetime_ps": 28, "percent_of_heat": 7.5}, {"branch": 2, "at": "q = (1/5, 0, 1/9)", "equivalent_wavevectors": 4, "frequency_cm-1": 32, "speed_km_per_s": 3.0, "lifetime_ps": 34, "percent_of_heat": 5.8}, {"branch": 3, "at": "q = (1/5, 0, 0)", "equivalent_wavevectors": 2, "frequency_cm-1": 38, "speed_km_per_s": 4.8, "lifetime_ps": 20, "percent_of_heat": 5.3}, {"branch": 2, "at": "q = (1/5, 0, 0)", "equivalent_wavevectors": 2, "frequency_cm-1": 19, "speed_km_per_s": 2.6, "lifetime_ps": 52, "percent_of_heat": 4.0}, {"branch": 1, "at": "q = (0, 0, 1/9)", "equivalent_wavevectors": 2, "frequency_cm-1": 16, "speed_km_per_s": 2.5, "lifetime_ps": 60, "percent_of_heat": 3.6}, {"branch": 2, "at": "q = (1/5, 1/3, 1/9)", "equivalent_wavevectors": 8, "frequency_cm-1": 37, "speed_km_per_s": 2.7, "lifetime_ps": 13, "percent_of_heat": 3.6}, {"branch": 3, "at": "q = (1/5, 0, 1/9)", "equivalent_wavevectors": 4, "frequency_cm-1": 48, "speed_km_per_s": 4.0, "lifetime_ps": 12, "percent_of_heat": 3.5}, {"branch": 2, "at": "q = (0, 0, 1/9)", "equivalent_wavevectors": 2, "frequency_cm-1": 18, "speed_km_per_s": 2.6, "lifetime_ps": 42, "percent_of_heat": 2.8}], "heat_capacity_weighted_anharmonic_linewidth_percent_of_frequency": 3.4, "cubic_forces_at_classical_thermal_displacements_percent_of_harmonic": 16, "four_phonon_percent_of_heat_carrying_phonons_scattering": 11, "tunnelling_percent_of_conductivity": 18}, "ground_state": {"method": "r²SCAN+U", "program": "dft", "energy_above_hull_meV_per_atom": 44, "magnetic_order": "ferromagnetic"}, "notes_on_the_results": {"notes": ["The conductivity would be 12% higher without four-phonon scattering, and 1% lower in the relaxation-time approximation.", "Our own correction for the longest sound waves, which phono3py's mesh samples poorly, gives 14% of the conductivity.", "The grains' walls are taken to scatter every phonon. The conductivity in grains includes 0.35 W/(m K) of tunnelling, which was calculated again with the walls' scattering added to the modes' widths. The values by axis within one grain include tunnelling.", "Tunnelling isn't calculated again for the mean values without four-phonon scattering and with one isotope of each element, but is held at 0.35 W/(m K).", "By the fitted force constants, the lowest optical mode at Γ is 71 cm⁻¹, moving the atoms mostly along a, with 72% of its kinetic energy on Bi and 17% on Ca; and the lowest mode of the waves that double the cell, at the zone-boundary point q = (1, 0, 0) ≡ (0, 1, 0), is 45 cm⁻¹, with 53% of its kinetic energy on Ca, 22% on O, 13% on Mn and 12% on Bi. A mode can be low because its atoms are heavy, so these shares needn't show which atom is held most loosely.", "A separate calculation of its harmonic spectrum, by frozen waves, found no imaginary mode at its own wavevectors."]}, "run_times": {"this_property": ["Drawing of randomly displaced supercells: 2 s on 4 vCPUs (AMD EPYC).", "r²SCAN+U single point, 74 runs (spin-polarised): from 20 s (60 atoms, 6 k-points) to 1.8 min (100 atoms, 2×2×2 k-mesh) on 16 vCPUs (AMD EPYC), summing to 64 min.", "PBEsol+U single point, 4 runs (20 atoms, spin-polarised): from 15 s (24 k-points, light settings) to 25 s (36 k-points) on 4 vCPUs (AMD EPYC), summing to 80 s.", "PBEsol+U single point (20 atoms, 175 k-points, spin-polarised): 18 s on 16 vCPUs (AMD EPYC).", "PBEsol+U search for the lowest filling of the orbitals, 2 runs (20 atoms, 8 k-points, spin-polarised, light settings): 11 to 12 s each on 4 vCPUs (AMD EPYC).", "PBEsol+U relaxation (20 atoms, 36 k-points, spin-polarised, 7 steps): 17 s on 16 vCPUs (AMD EPYC).", "PBEsol+U single point with band energies, 3 runs (20 atoms, 175 k-points, spin-polarised): from 21 s (bands at 6 k-points) to 32 s (bands at 59 k-points) on 16 vCPUs (AMD EPYC), summing to 77 s.", "PBEsol+U DFPT permittivity and Born charges with their ground state (20 atoms, 54 k-points, further k-points of its own for the field's response, spin-polarised): 55 s on 16 vCPUs (AMD EPYC).", "phono3py and FourPhonon, phonon Boltzmann transport with three-phonon scattering and randomly sampled four-phonon processes, after a fit of force constants to given forces (20 atoms, 270 three-phonon q-points): 5.1 min on 16 vCPUs (AMD EPYC).", "Together these used 19 vCPU-hours."]}}